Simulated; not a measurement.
{"formula": "Cd3Te2Se", "space_group": "Cc", "property": "a calculation that gave no result", "of": {"calculation": "the study of a defect in HSE06", "settings": {"put": "Er", "on": "Cd"}}, "method": {"name": "the study of a defect in HSE06, for the crystal as relaxed in r²SCAN+rVV10", "program": "VASP 6.6.1"}, "notes": ["The remaining notes are on the crystal's structure and ground state.", "Without spin–orbit coupling, a narrow gap in r²SCAN+rVV10 of a compound of Sb, Te, Hg or Tl can be too wide as well as too narrow.", "With spin–orbit coupling a gap in r²SCAN+rVV10 is usually too narrow, so it needn't be nearer the real one than the gap without."], "structure": {"cell": {"a": 7.808, "b": 13.531, "c": 7.801, "beta": 109.37}, "sites": [["Cd", "4a", 0, 0.0756, 0], ["Cd", "4a", 0.0038, 0.2404, 0.5182], ["Cd", "4a", 0.0236, 0.4164, 0.0196], ["Te", "4a", 0.3831, 0.0846, 0.1373], ["Te", "4a", 0.3844, 0.2533, 0.6368], ["Se", "4a", 0.3839, 0.42, 0.138]], "relaxed_in": "r²SCAN+rVV10", "starting_structure": "a calculated one from the Alexandria database"}, "ground_state": {"method": "r²SCAN+rVV10", "program": "our DFT code", "energy_above_hull_meV_per_atom": 7, "magnetic_order": "none"}, "notes_on_the_results": {"notes": ["Not enough of the hybrid's runs finished soundly to give an energy."]}, "run_times": {"this_calculation": ["Our DFT code, r²SCAN single point, 2 runs (12 atoms): 49 s (3×3×3 k-mesh) and 52 s (108 k-points) on 4 vCPUs.", "Our DFT code, r²SCAN single point with band energies, 2 runs (12 atoms, 3×3×3 k-mesh): 15 s (bands at 5 k-points) and 65 s (bands at 80 k-points) on 4 vCPUs.", "Our DFT code, HSE06 single point (12 atoms, 36 k-points): 3.1 min on 16 vCPUs (AMD EPYC).", "Our DFT code, r²SCAN single point with band energies (12 atoms, 60 k-points, bands at 4 k-points): 60 s on 4 vCPUs (Intel Xeon Platinum 8259CL).", "Our DFT code, r²SCAN DFPT Γ-point phonons, permittivity and Born charges with their ground state (12 atoms, 4×4×4 k-mesh, 6×6×6 k-mesh for the density and further k-points of its own for the field's response): 17 s on one H100 GPU.", "pydefect, finite-size charge corrections, 13 runs: 2 s each on 4 vCPUs, summing to 26 s."]}}